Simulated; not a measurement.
{"formula": "HoPd2Si", "space_group": "Pnma", "property": "orbital make-up of the electronic states", "method": {"name": "r²SCAN, with Löwdin's projections of the states", "program": "our DFT code", "known_error": "In our tests on 61 crystals, our DFT code and VASP agreed within 0.05 eV on a centre and 1 point on a share nine times in ten, but another choice of orbitals often changes a share by 10 to 60% of itself, and typically moves a centre by 0.1 eV, or by 0.3 for an early metal's d and 0.7 for a metal's p."}, "notes": ["Our DFT code projects the states on free atoms' orbitals, made orthogonal by Löwdin's method, and our own script averages over energy, so counts and shares are approximate.", "A shell's centre is the mean energy of the middle 80% of its filled states, over all its element's atoms, and its marks are the means around their 10% and 90% points. Its count includes its share of the bonds, so a formally empty shell has one too.", "Energies are from the Fermi level, and states are counted down to −12 eV, or −17 for Ho 5d and Si 3p. A shell may have gaps between its marks, so its centre is a mean and needn't be a level. Weight in a distant band can pull a mark far out, and the centre too.", "Densities of states are of both spins, and are converged to about 5%, except beside narrow peaks and in dips. Those at the Fermi level are averaged over about 0.1 eV, so beside a steep edge they take in its tail.", "The rest of the states lies in shells that aren't named, such as most elements' outer s, or in no orbital, as between the atoms. Most metals' empty p shells aren't projected on, so their neighbours' counts and shares take in part of that weight.", "The d shell of Ho is wide enough to take in part of the neighbours' states, so its weight in the filled states and at the Fermi level can be too high.", "The remaining notes are on the crystal's structure and ground state.", "Ho is calculated as trivalent, with its 4f electrons held in the core, so their moment and levels are left out. Its PAW file is pslibrary's, regenerated with an added f projector that was set by agreement with VASP."], "values": {"filled_shells": {"Ho 5d": {"electrons_per_atom": 2.0, "centre_eV": -2.97, "lower_mark_eV": -6.9, "upper_mark_eV": -0.5}, "Pd 4d": {"electrons_per_atom": 9.3, "centre_eV": -3.79, "lower_mark_eV": -5.4, "upper_mark_eV": -2.2}, "Si 3p": {"electrons_per_atom": 3.0, "centre_eV": -3.66, "lower_mark_eV": -6.0, "upper_mark_eV": -0.8}}, "states_at_the_fermi_level_per_eV_per_atom": 0.33, "mean_states_per_eV_per_atom_in_ranges_from_the_fermi_level": {"−1.5 to 0 eV": 0.42, "−0.3 to 0 eV": 0.31, "0 to 0.3 eV": 0.43, "0 to 1.5 eV": 0.43}, "shares_at_the_fermi_level_percent": {"Ho 5d": 34, "Si 3p": 25, "Pd 4d": 23, "the rest": 19}, "states_at_the_fermi_level_per_eV_per_atom_of_its_element": {"Ho 5d": 0.44, "Pd 4d": 0.15, "Si 3p": 0.32}}, "structure": {"cell": {"a": 7.271, "b": 6.924, "c": 5.491}, "sites": [["Ho", "4c", 0.0283, 0.25, 0.1431], ["Pd", "8d", 0.1779, 0.0516, 0.593], ["Si", "4c", 0.3775, 0.25, 0.8571]], "relaxed_in": "r²SCAN", "starting_structure": "a calculated one from the Materials Project"}, "ground_state": {"method": "r²SCAN", "program": "our DFT code", "energy_above_hull_meV_per_atom": 0, "magnetic_order_without_4f_moments": "none"}, "notes_on_the_results": {"notes": ["Within 1.5 eV of the Fermi level the density of states, per eV and atom and averaged over about 0.1 eV, is highest (0.53) at −0.70 eV. Within 1.5 eV of the Fermi level it is lowest (0.30) at −0.40 eV."]}, "run_times": {"this_property": ["Our DFT code, r²SCAN single point with density of states (16 atoms, 175 k-points, 1,080-point k-mesh for the density of states): 51 s on 16 vCPUs (AMD EPYC)."]}}